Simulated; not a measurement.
{"formula": "CaScMg6", "space_group": "P-6m2", "property": "Bader charges", "method": {"name": "r²SCAN, with Bader's analysis of the density", "program": "our DFT code", "known_error": "In our tests on over 100 crystals, our DFT code's and VASP's mean charges of an element differed by 0.01 e in the median, and by about 0.3 e at most, in perchlorates, where our DFT code's match a calculation with all the electrons."}, "notes": ["Sites are numbered by element in the order of the structure's list, and are given only where an element's atoms differ by 0.05 e or more.", "A Bader charge is not an oxidation state: in a salt it's usually smaller, and in an alloy it also counts how the atoms share the space.", "Our own script averages the atoms' charges, and gives any maximum of the density on a bond between two like atoms of a non-metal or metalloid to those atoms.", "Electrons between the atoms, as in an electride, count as an atom's unless the density has a maximum there."], "values": {"mean_charges_e": {"Ca": 1.18, "Sc": 0.96, "Mg": -0.36}, "charges_of_unlike_sites_e": {"Mg1": -0.44, "Mg2": -0.28}, "mean_basin_volumes_Å3": {"Ca": 16.3, "Sc": 19.2, "Mg": 26.9}}, "structure": {"cell": {"a": 6.632, "c": 5.174}, "sites": [["Ca", "1a", 0, 0, 0], ["Sc", "1d", "1/3", "2/3", 0.5], ["Mg", "3j", 0.4995, 0.5005, 0], ["Mg", "3k", 0.8258, 0.1742, 0.5]], "relaxed_in": "r²SCAN", "starting_structure": "a calculated one, made by putting other elements into a structure from the Materials Project or the Crystallography Open Database and relaxing it with the learned potential PET-OMat"}, "ground_state": {"method": "r²SCAN", "program": "our DFT code", "energy_above_hull_meV_per_atom": 41, "magnetic_order": "none"}, "run_times": {"this_property": ["Our DFT code, r²SCAN single point with Bader charges (8 atoms, 640 k-points): 22 s on 4 vCPUs (AMD EPYC)."]}}